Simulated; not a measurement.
{"material": "amorphous SiO₂/largely crystalline HfO₂ with an oxide layer of 50% Ca and 50% Mg, at 10.9×10¹⁴ cations/cm²", "family": "thinner and thicker dipole layers between amorphous silica and largely crystalline hafnia", "design": {"dopant": "Ca", "codopant": "Mg", "share": 50, "cations": 12}, "added_cations_1e14_per_cm2": {"Ca": 5.44, "Mg": 5.44}, "method": "Learned potentials made this structure. NEP89 quenched the two films, and PET-MAD relaxed them, and then, with every mass set to 25 u, melted the middle of the stack at 5000 K, held it at 3200 K for 4.5 ps, cooled it to 1400 K in 9 ps and then to 100 K, and relaxed it. r²SCAN at 500 eV (PAW, Γ point, dipole correction) then relaxed it for up to 12 steps, towards 0.12 eV/Å. Atoms tagged 0 stayed where the potentials put them, and those tagged 2 moved as one body. The undoped stacks' and crystalline oxides' values were calculated beforehand in the DFT code, with the same PAW files. A threshold shift is the vacuum step of a blank, which is the same stack with a layer of HfO₂, less this stack's. The blank's layer has as many cations as this one. What HSE06 adds to the blank is taken from a blank with eight. No cell was tested for whether bonds still join the silica to the hafnia.", "check_against_measurements": "At this dose the method failed its check. With La, Al and Y, mean shifts from the blank were 0.37 V off, where predicting no shift gives 0.29, though the three came out in the measured order. From the stack with no layer, which wasn't the check's zero, they were 0.20 V off. The measured values were interpolated or scaled from other doses, and the other elements and quantities are unchecked at this one. No measured shift was compared for Ca. Measured with Mg alone, in other stacks: −0.2 V (Ritzenthaler et al., ICICDT 2015) and −0.5 V (Sato et al., VLSI Symposium 2008), both at unknown doses.", "limits": "There is no silicon channel, gate metal or fixed charge, and the layer was put at the interface by hand. The potentials have no explicit long-range electrostatics. PET-MAD's energies favour large dipoles more than r²SCAN's do, so it probably exaggerates differences between layers. The slab's free faces can set its gap. The melt's height is fixed by an assumed volume for each oxide, which the added thickness mostly repeats.", "note": "This is one small glass. Its step scatters from glass to glass by 0.6 to 1.2 V, depending on the layer, so only the mean of many is a prediction. A state's shares are as the DFT code divides it among the atoms, and another division would give other shares.", "zero_of_the_shifts": "The blank only adds HfO₂ to HfO₂, which should shift nothing, yet its vacuum step lies 0.41 ± 0.05 V from that of the stack with no layer, for an unknown cause. So the zero of these shifts is unsure by about that much, and those from the blank were mostly more negative than the measured ones.", "threshold_shift_of_all_cells_V": {"mean": -1.0, "standard_error": 0.08, "cells": 127, "mean_from_the_stack_with_no_layer": -0.579}, "r2SCAN": {"vacuum_step_hafnia_less_silica_eV": -1.984, "slab_gap_eV": 3.457, "highest_filled_state_shares": {"O": 0.93, "Si": 0.01, "Hf": 0.0, "Mg": 0.04, "Ca": 0.02}, "lowest_empty_state_shares": {"O": 0.39, "Si": 0.0, "Hf": 0.61, "Mg": 0.0, "Ca": 0.0}, "threshold_shift_V": 0.061, "largest_force_left_eV_per_angstrom": 0.166, "dopants": {"Ca": {"effective_coordination_number": 4.75, "oxygen_bond_angstrom": 2.346, "share_of_its_oxygens_on_Si": 0.78, "share_of_its_oxygens_on_Hf": 0.35}, "Mg": {"effective_coordination_number": 4.4, "oxygen_bond_angstrom": 2.035, "share_of_its_oxygens_on_Si": 0.52, "share_of_its_oxygens_on_Hf": 0.52}}, "Si_O_Si_bridges": 38, "oxygens_on_one_Si": 20, "O_O_bonds": 0}, "structure_from_the_learned_potentials": {"cell_angstrom": [10.5, 10.5, 29.0], "elements": "O O O O O O Si O Si Si Si O O O O O Si Si Si O O O O O O Si Si Si O O O Si O O O O Si O O O O Si O O O O Si Si O O Si Si O O Si O O O O O Si Si Si Si O O O Si O O O Si O O Hf O O Hf Hf Hf O O O Hf O O O O Hf O O O Hf O O Hf O O O O Hf O Hf O O Hf O O O O O O Hf Hf Hf O Hf Hf O O O Hf Hf O Hf O O O Hf O Hf O O O O O O O O Hf Hf O O Hf Mg Mg Ca O Ca Mg O Ca O O O O O O O O Mg O Ca Ca O Mg Mg Ca", "tags": "010001100100101110101101100111011110100001101111011100001100000110101010222211121121122122122121222111221222211122111111122211121211212121222211111111111111111111111111", "positions_angstrom": [[2.609, 7.785, 8.15], [5.233, 4.472, 14.494], [5.663, 5.964, 8.366], [4.306, 8.141, 6.201], [8.296, 1.01, 6.038], [7.56, 10.178, 9.548], [9.25, 3.176, 11.167], [8.242, 5.737, 7.362], [5.286, 4.387, 8.3], [0.753, 3.006, 13.459], [10.488, 8.053, 6.315], [6.395, 3.799, 7.291], [0.081, 3.697, 14.835], [2.153, 3.563, 5.581], [5.439, 3.577, 9.715], [10.017, 10.246, 10.473], [2.694, 4.033, 11.372], [8.825, 5.439, 5.875], [1.231, 7.398, 8.974], [3.838, 4.085, 7.638], [6.131, 2.184, 12.103], [3.35, 5.454, 11.196], [0.274, 1.742, 5.871], [8.699, 1.952, 10.212], [3.627, 6.715, 14.166], [6.728, 1.001, 6.368], [0.624, 3.317, 6.116], [3.611, 10.205, 15.389], [7.694, 6.951, 9.644], [1.191, 5.813, 9.092], [6.477, 1.127, 7.996], [5.993, 0.087, 9.112], [1.704, 4.112, 12.722], [3.716, 5.305, 16.446], [3.721, 2.776, 11.55], [6.797, 8.0, 7.385], [0.754, 4.28, 9.187], [1.538, 8.068, 5.797], [9.853, 0.628, 8.066], [2.889, 5.972, 6.126], [6.051, 10.086, 5.944], [10.309, 8.908, 11.316], [9.46, 0.754, 15.456], [4.785, 4.361, 5.221], [7.019, 0.935, 16.491], [1.856, 3.506, 10.061], [7.903, 0.181, 15.315], [9.001, 0.519, 9.499], [9.567, 6.902, 5.577], [8.861, 1.795, 18.173], [4.605, 5.832, 15.138], [7.41, 7.575, 11.137], [9.976, 4.324, 5.546], [4.895, 9.647, 8.266], [7.15, 6.618, 8.179], [6.222, 2.207, 5.384], [8.903, 8.124, 11.562], [0.944, 8.053, 10.439], [7.487, 4.775, 5.112], [0.604, 3.731, 7.67], [3.409, 4.463, 6.104], [5.507, 8.925, 6.947], [6.265, 3.812, 5.67], [5.156, 2.457, 10.88], [2.144, 9.7, 14.94], [0.049, 7.833, 7.967], [9.906, 4.192, 10.089], [2.859, 7.511, 6.566], [6.928, 6.458, 12.195], [9.984, 9.557, 5.966], [8.244, 3.886, 12.177], [9.77, 0.587, 6.459], [8.937, 3.525, 21.874], [1.944, 8.776, 21.881], [7.187, 10.19, 22.359], [3.687, 1.13, 23.888], [0.087, 4.631, 20.206], [3.795, 0.262, 18.234], [1.808, 3.356, 19.771], [5.439, 2.277, 23.462], [8.995, 4.351, 17.905], [1.817, 4.562, 18.192], [3.693, 8.821, 23.839], [0.178, 0.681, 18.528], [8.831, 7.028, 18.032], [1.94, 6.054, 22.071], [7.19, 6.381, 23.883], [0.203, 9.904, 20.254], [7.189, 4.94, 22.358], [1.94, 3.526, 21.876], [7.808, 3.265, 15.125], [5.442, 3.523, 21.875], [3.688, 10.189, 22.362], [7.226, 7.303, 19.992], [8.939, 8.774, 21.877], [7.213, 5.855, 18.483], [0.19, 6.38, 23.885], [5.438, 0.803, 22.073], [7.189, 1.131, 23.884], [2.656, 1.778, 18.96], [9.376, 2.816, 16.308], [3.614, 7.295, 20.004], [8.938, 2.278, 23.459], [3.69, 3.572, 23.833], [5.723, 9.586, 18.214], [1.941, 7.525, 23.463], [1.94, 0.804, 22.073], [0.188, 1.132, 23.886], [3.691, 6.379, 23.884], [3.757, 4.407, 20.022], [0.172, 7.369, 19.922], [5.934, 6.724, 15.536], [0.189, 10.191, 22.362], [3.69, 4.94, 22.357], [8.97, 8.436, 19.782], [9.085, 9.752, 18.182], [5.618, 3.281, 19.72], [3.488, 5.87, 18.391], [0.302, 7.81, 15.707], [3.712, 1.172, 16.186], [1.738, 9.837, 18.153], [5.44, 7.526, 23.459], [1.939, 2.277, 23.461], [0.188, 8.822, 23.837], [5.429, 8.324, 19.79], [5.414, 6.796, 18.312], [7.261, 4.668, 20.165], [8.939, 0.801, 22.071], [1.864, 8.455, 19.778], [5.438, 8.774, 21.874], [7.175, 0.592, 18.587], [7.271, 9.868, 20.237], [5.44, 6.052, 22.069], [7.264, 2.114, 20.04], [7.187, 8.823, 23.834], [0.642, 2.059, 17.112], [7.189, 3.574, 23.835], [3.818, 9.179, 16.706], [0.186, 3.573, 23.832], [0.189, 4.941, 22.358], [8.94, 7.526, 23.462], [8.94, 6.053, 22.071], [0.156, 2.098, 19.97], [8.986, 3.275, 19.724], [0.158, 5.883, 18.524], [7.61, 2.416, 13.283], [5.742, 2.846, 16.08], [1.572, 1.796, 14.106], [2.246, 3.091, 16.07], [0.587, 0.105, 14.177], [0.455, 9.206, 12.757], [5.845, 10.411, 12.478], [7.477, 0.568, 13.822], [1.98, 7.165, 18.082], [10.25, 2.427, 12.295], [6.13, 8.598, 11.186], [4.863, 9.854, 14.463], [5.961, 4.213, 18.002], [5.31, 1.636, 18.556], [5.143, 0.889, 10.239], [9.203, 8.32, 16.587], [7.708, 9.096, 15.639], [1.452, 7.448, 13.866], [4.711, 6.816, 12.072], [3.742, 9.854, 20.09], [1.849, 8.514, 16.626], [5.767, 8.622, 16.008], [7.382, 5.298, 13.94]]}, "structure_after_r2SCAN": {"cell_angstrom": [10.5, 10.5, 29.0], "elements": "O O O O O O Si O Si Si Si O O O O O Si Si Si O O O O O O Si Si Si O O O Si O O O O Si O O O O Si O O O O Si Si O O Si Si O O Si O O O O O Si Si Si Si O O O Si O O O Si O O Hf O O Hf Hf Hf O O O Hf O O O O Hf O O O Hf O O Hf O O O O Hf O Hf O O Hf O O O O O O Hf Hf Hf O Hf Hf O O O Hf Hf O Hf O O O Hf O Hf O O O O O O O O Hf Hf O O Hf Mg Mg Ca O Ca Mg O Ca O O O O O O O O Mg O Ca Ca O Mg Mg Ca", "tags": "010001100100101110101101100111011110100001101111011100001100000110101010222211121121122122122121222111221222211122111111122211121211212121222211111111111111111111111111", "positions_angstrom": [[2.609, 7.785, 8.15], [5.535, 3.952, 14.093], [5.663, 5.964, 8.366], [4.306, 8.141, 6.201], [8.296, 1.01, 6.038], [7.516, 10.18, 9.591], [9.522, 2.996, 11.106], [8.242, 5.737, 7.362], [5.286, 4.387, 8.3], [1.071, 2.622, 13.274], [10.488, 8.053, 6.315], [6.395, 3.799, 7.291], [0.455, 3.109, 14.725], [2.153, 3.563, 5.581], [5.497, 3.584, 9.708], [10.0, 10.059, 10.438], [2.859, 4.128, 11.413], [8.825, 5.439, 5.875], [1.244, 7.359, 8.929], [3.838, 4.085, 7.638], [6.344, 2.046, 11.991], [3.265, 5.666, 11.539], [0.274, 1.742, 5.871], [8.812, 1.862, 10.181], [3.726, 6.152, 14.447], [6.728, 1.001, 6.368], [0.624, 3.317, 6.116], [4.051, 9.51, 14.977], [7.802, 6.837, 9.61], [1.294, 5.782, 8.983], [6.477, 1.127, 7.996], [5.971, 0.101, 9.088], [1.787, 3.967, 12.683], [4.337, 4.282, 16.26], [3.948, 2.944, 11.64], [6.797, 8.0, 7.385], [0.943, 4.251, 9.155], [1.538, 8.068, 5.797], [9.853, 0.628, 8.066], [2.889, 5.972, 6.126], [6.051, 10.086, 5.944], [10.32, 8.726, 11.297], [9.814, 0.168, 15.018], [4.785, 4.361, 5.221], [7.43, 0.195, 16.159], [2.166, 3.624, 10.009], [8.288, -0.451, 14.894], [9.024, 0.414, 9.49], [9.567, 6.902, 5.577], [9.383, 0.964, 17.814], [4.915, 5.154, 14.976], [7.466, 7.368, 11.11], [9.976, 4.324, 5.546], [4.895, 9.647, 8.266], [7.15, 6.618, 8.179], [6.222, 2.207, 5.384], [8.921, 7.956, 11.573], [0.942, 7.884, 10.417], [7.487, 4.775, 5.112], [0.604, 3.731, 7.67], [3.409, 4.463, 6.104], [5.507, 8.925, 6.947], [6.265, 3.812, 5.67], [5.286, 2.458, 10.883], [2.56, 9.09, 14.584], [0.049, 7.833, 7.967], [10.159, 4.086, 10.12], [2.859, 7.511, 6.566], [6.996, 6.227, 12.14], [9.984, 9.557, 5.966], [8.56, 3.646, 12.18], [9.77, 0.587, 6.459], [9.521, 2.569, 21.486], [2.528, 7.82, 21.493], [7.771, 9.234, 21.972], [4.271, 0.174, 23.5], [0.669, 3.712, 19.851], [4.294, -0.607, 17.838], [2.337, 2.441, 19.408], [6.023, 1.321, 23.074], [9.571, 3.567, 17.63], [2.339, 3.671, 17.853], [4.277, 7.865, 23.451], [0.788, -0.176, 18.087], [9.296, 6.25, 17.574], [2.524, 5.098, 21.684], [7.774, 5.424, 23.496], [0.772, 8.982, 19.852], [7.773, 3.983, 21.97], [2.524, 2.57, 21.489], [8.175, 2.696, 14.944], [6.026, 2.567, 21.487], [4.272, 9.233, 21.975], [7.816, 6.413, 19.646], [9.523, 7.818, 21.49], [7.805, 4.991, 18.157], [0.775, 5.424, 23.498], [6.022, -0.154, 21.686], [7.774, 0.175, 23.496], [3.041, 0.838, 18.487], [9.758, 2.09, 16.014], [4.157, 6.408, 19.674], [9.522, 1.321, 23.071], [4.274, 2.616, 23.445], [6.303, 8.667, 17.792], [2.525, 6.569, 23.076], [2.524, -0.152, 21.685], [0.773, 0.176, 23.498], [4.275, 5.422, 23.496], [4.311, 3.454, 19.668], [0.716, 6.458, 19.449], [6.234, 6.1, 15.276], [0.773, 9.235, 21.974], [4.274, 3.983, 21.97], [9.539, 7.579, 19.344], [9.639, 8.937, 17.763], [6.206, 2.384, 19.358], [4.035, 4.97, 18.138], [0.784, 6.942, 15.292], [4.236, 0.461, 15.773], [2.293, 8.909, 17.726], [6.024, 6.57, 23.072], [2.523, 1.321, 23.074], [0.772, 7.866, 23.449], [6.001, 7.428, 19.4], [5.961, 5.855, 18.028], [7.845, 3.765, 19.828], [9.523, -0.155, 21.683], [2.408, 7.567, 19.337], [6.022, 7.818, 21.487], [7.713, -0.263, 18.205], [7.829, 8.963, 19.835], [6.024, 5.095, 21.681], [7.821, 1.203, 19.687], [7.771, 7.867, 23.446], [1.1, 1.155, 16.631], [7.773, 2.618, 23.448], [4.362, 8.478, 16.258], [0.77, 2.617, 23.445], [0.773, 3.985, 21.971], [9.524, 6.57, 23.075], [9.524, 5.097, 21.684], [0.701, 1.191, 19.58], [9.54, 2.375, 19.375], [0.703, 4.98, 18.084], [7.934, 2.02, 13.074], [6.1, 2.216, 15.706], [2.012, 1.401, 13.704], [2.699, 2.362, 15.776], [1.057, -0.323, 13.998], [0.559, 8.876, 12.694], [6.029, 10.24, 12.185], [7.722, 0.13, 13.511], [2.606, 6.276, 17.661], [10.545, 2.132, 12.099], [6.184, 8.366, 11.101], [5.191, 9.082, 13.928], [6.615, 3.303, 17.662], [5.785, 0.732, 18.292], [5.099, 0.907, 10.201], [9.712, 7.589, 16.124], [8.186, 8.443, 15.166], [1.602, 6.65, 13.28], [4.902, 6.939, 12.423], [4.307, 8.955, 19.674], [2.531, 7.433, 16.0], [6.286, 7.982, 15.731], [7.598, 4.902, 13.735]]}, "run_times": ["melt and quench of 2 cells with the learned potential PET-MAD, 64 runs (168 atoms): 3,122 to 6,261 s each on 4 vCPUs (AMD EPYC, Intel Xeon).", "r²SCAN relaxation, 127 runs (168 atoms): 114 to 1,164 s each on 16 vCPUs (AMD EPYC, Intel Xeon).", "HSE06 single point, 4 runs (168 atoms): 612 to 856 s each on 16 vCPUs (AMD EPYC, Intel Xeon)."]}